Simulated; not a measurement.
{"formula": "Cu2PdTe2Se", "space_group": "C2/m", "property": "plasma frequency and Fermi velocity", "method": {"name": "r²SCAN", "program": "The DFT code and BoltzTraP2 26.3.1", "known_error": "In our tests on 28 metals, its plasma frequencies missed the measured ones by 13% in the median and were mostly too high, most of all in the magnets Fe and FeSn, at 1.7 and 2.6 times the measured."}, "notes": ["BoltzTraP2 interpolated the bands from 1574 irreducible k-points. The sums over the Fermi surface are at 300 K, without spin–orbit coupling. The plasma frequency is Drude's, unscreened. All electrons are taken to have one mean free path λ, which isn't calculated. Correlations that make electrons heavier are left out."], "caution": "The crystal's structure or ground state is in some doubt; see the notes after the results.", "structure": {"cell": {"a": 18.539, "b": 3.802, "c": 7.953, "beta": 99.46}, "sites": [["Cu", "4i", 0.0313, 0, 0.1616], ["Cu", "4i", 0.2968, 0, 0.5551], ["Pd", "4i", 0.3465, 0, 0.8827], ["Te", "4i", 0.2481, 0, 0.2394], ["Te", "4i", 0.4407, 0, 0.617], ["Se", "4i", 0.0991, 0, 0.9286]], "relaxed_in": "r²SCAN", "starting_structure": "a calculated one from the Open Quantum Materials Database"}, "values": {"plasma_frequency_eV": 2.4, "rms_fermi_velocity_1e5_m_per_s": 4.33, "resistivity_times_mean_free_path_1e-16_ohm_m2": 38.6, "lowest_plasma_frequency_eV": 1.02, "highest_plasma_frequency_eV": 3.5, "resistivity_times_mean_free_path_along_best_axis_1e-16_ohm_m2": 18.5, "resistivity_times_mean_free_path_along_worst_axis_1e-16_ohm_m2": 193}, "ground_state": {"method": "r²SCAN", "program": "dft", "energy_above_hull_meV_per_atom": 83, "magnetic_order": "none"}, "notes_on_the_results": {"notes": ["The plasma frequency is 3.50 eV along b, 2.00 at 12° from [101] and 1.02 at 27° from c, with a root mean square of 2.40. On their own k-mesh, these sums have 0.27 states per eV and atom at the Fermi level.", "The resistivity times λ is 18.5 × 10⁻¹⁶ Ω m² along b, 54.1 at 11° from [101] and 193 at 26° from c, with a harmonic mean of 38.6.", "The remaining notes are on the crystal's structure and ground state.", "The crystal's relaxation moved far from the starting structure."]}, "run_times": {"this_property": ["r²SCAN single point with band energies, 8 runs (12 atoms, 200 k-points): from 22 s (bands at 82 k-points) to 66 s (bands at 787 k-points) on 16 vCPUs (Intel Xeon), summing to 5.5 min.", "BoltzTraP2, band interpolation and Boltzmann transport, 4 runs (12 atoms, 7 bands): from 3 s (82 irreducible k-points) to 13 s (1,574 irreducible k-points) on 4 vCPUs (Intel Xeon), summing to 23 s.", "Together these used 90 vCPU-minutes."]}}